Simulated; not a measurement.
{"formula": "GaPO4", "space_group": "C222_1", "property": "phonon spectrum", "method": {"name": "harmonic phonons by finite displacements in r²SCAN", "program": "The DFT code for the forces and phonopy 4.13 for the interpolation, with our own scripts for the force constants and sums", "known_error": "In our tests of r²SCAN on insulators without moments, the highest optical frequency at Γ, without any longitudinal shift, was typically 1.3% from the measured one (91 crystals) and the entropy at 298 K 1.2% (62), with nine in ten within about 6 and 4%, but one soft polar mode was 30% too low."}, "notes": ["The force constants are from frozen waves at 10 distinct wavevectors, on a superlattice that is at least 13 Å across.", "The LO–TO splitting is from Born charges and ε∞ found by perturbation theory with r²SCAN.", "The optical frequencies at Γ are without the shift of the longitudinal modes.", "The sums over the modes are given whether or not the crystal survives to each temperature, and leave out anharmonicity and thermal expansion.", "An instability between the calculated wavevectors could be missed, as could a weak one to a uniform strain.", "The Debye temperature is that of a Debye spectrum with the same mean frequency, and can lie far from the usual one, which rests on the sound waves.", "The dispersion's lines are in the reciprocal axes of the conventional cell, and run from Γ up to the wave that doubles the primitive cell. A point with * is interpolated, which is least sure for the lowest branches, and can make a real mode imaginary. At ζ = 0 the longitudinal modes have their shift for that direction.", "Wavevectors q are in the reciprocal axes of the conventional cell.", "The remaining notes are on the crystal's structure and ground state.", "A real form can lie above another if it is made at high pressure or temperature. DFT can also misrank two forms, as r²SCAN puts rutile above anatase, and hcp Co above bcc.", "The gap in r²SCAN is typically 20 to 30% too narrow, by our tests."], "caution": "The crystal's structure or ground state is in some doubt; see the notes after the results.", "values": {"has_imaginary_modes": false, "highest_frequency_cm-1": 1209, "optical_frequencies_at_gamma_cm-1": [65, 102, 134, 146, 147, 158, 187, 247, 264, 306, 323, 335, 340, 371, 381, 405, 427, 498, 498, 600, 627, 628, 635, 667, 691, 1044, 1048, 1052, 1057, 1059, 1059, 1068, 1181], "highest_longitudinal_frequency_at_gamma_cm-1": 1209, "frequencies_at_zone_boundary_cm-1": {"q = (1/2, 1/2, 1/2)": [44, 44, 51, 51, 129, 129, 168, 168, 183, 183, 243, 243, 311, 311, 345, 345, 387, 387, 408, 408, 499, 499, 619, 619, 639, 639, 683, 683, 1047, 1047, 1052, 1052, 1067, 1067, 1175, 1175], "q = (1, 0, 0)": [51, 59, 60, 73, 150, 159, 164, 170, 171, 185, 218, 252, 293, 323, 353, 354, 381, 393, 409, 410, 504, 513, 615, 631, 631, 650, 670, 683, 1042, 1051, 1062, 1067, 1074, 1080, 1166, 1175], "q = (1/2, 1/2, 0)": [57, 59, 94, 99, 126, 129, 136, 148, 175, 187, 232, 264, 310, 312, 339, 350, 386, 392, 405, 416, 492, 513, 616, 618, 638, 641, 671, 687, 1049, 1049, 1050, 1057, 1067, 1070, 1155, 1194], "q = (0, 0, 1/2)": [68, 68, 71, 71, 107, 107, 124, 124, 184, 184, 258, 258, 314, 314, 340, 340, 374, 374, 428, 428, 498, 498, 617, 617, 630, 630, 692, 692, 1047, 1047, 1052, 1052, 1060, 1060, 1181, 1181], "q = (1, 0, 1/2)": [89, 89, 114, 114, 121, 121, 131, 131, 194, 194, 236, 236, 314, 314, 349, 349, 388, 388, 409, 409, 506, 506, 612, 612, 645, 645, 684, 684, 1047, 1047, 1066, 1066, 1078, 1078, 1166, 1166]}, "dispersion_cm-1": {"(ζ, 0, 0)": {"ζ = 0": [0, 0, 0, 65, 102, 141, 146, 147, 158, 187, 247, 264, 306, 335, 340, 362, 381, 388, 405, 427, 498, 498, 612, 627, 628, 635, 667, 694, 1044, 1048, 1052, 1057, 1059, 1068, 1152, 1209], "ζ = 1/2": [47, 54, 82, 113, 118, 134, 137, 146, 168, 177, 234, 259, 312, 315, 343, 360, 382, 395, 408, 418, 498, 506, 610, 631, 632, 641, 675, 683, 1045, 1050, 1057, 1061, 1066, 1072, 1155, 1195], "ζ = 1": [51, 59, 60, 73, 150, 159, 164, 170, 171, 185, 218, 252, 293, 323, 353, 354, 381, 393, 409, 410, 504, 513, 615, 631, 631, 650, 670, 683, 1042, 1051, 1062, 1067, 1074, 1080, 1166, 1175]}, "(0, ζ, 0)": {"ζ = 0": [0, 0, 0, 65, 102, 134, 146, 148, 158, 187, 247, 306, 308, 323, 335, 340, 371, 381, 405, 431, 498, 529, 600, 627, 628, 635, 667, 691, 1044, 1048, 1052, 1059, 1059, 1068, 1181, 1181], "ζ = 1/2": [45, 53, 87, 95, 127, 129, 137, 150, 161, 187, 243, 275, 291, 323, 336, 354, 380, 399, 403, 418, 493, 526, 609, 621, 634, 644, 666, 691, 1049, 1049, 1056, 1059, 1066, 1073, 1171, 1178], "ζ = 1": [51, 59, 60, 73, 150, 159, 164, 170, 171, 185, 218, 252, 293, 323, 353, 354, 381, 393, 409, 410, 504, 513, 615, 631, 631, 650, 670, 683, 1042, 1051, 1062, 1067, 1074, 1080, 1166, 1175]}, "(0, 0, ζ)": {"ζ = 0": [0, 0, 0, 65, 103, 134, 146, 147, 158, 204, 247, 264, 306, 323, 335, 340, 371, 381, 427, 429, 498, 498, 600, 627, 633, 635, 691, 691, 1044, 1048, 1052, 1057, 1059, 1059, 1181, 1182], "ζ = 1/4*": [40, 40, 45, 76, 102, 117, 133, 148, 164, 199, 251, 263, 308, 321, 337, 340, 371, 379, 428, 429, 498, 498, 605, 627, 630, 633, 692, 692, 1045, 1048, 1052, 1054, 1059, 1060, 1181, 1182], "ζ = 1/2": [68, 68, 71, 71, 107, 107, 124, 124, 184, 184, 258, 258, 314, 314, 340, 340, 374, 374, 428, 428, 498, 498, 617, 617, 630, 630, 692, 692, 1047, 1047, 1052, 1052, 1060, 1060, 1181, 1181]}}, "density_of_states": {"bin_width_cm-1": 100, "percent_of_modes": [11, 17, 6, 16, 8, 3, 17, 0, 0, 0, 17, 6, 0]}, "mean_frequency_cm-1": 505, "mean_frequency_by_element_cm-1": {"Ga": 251, "P": 655, "O": 530}, "debye_temperature_of_the_mean_frequency_K": 968, "widest_gap_cm-1": 348, "branch_groups": [{"branches": 10, "range_cm-1": [0, 204], "kinetic_energy_percent": {"O": 57, "Ga": 32, "P": 11}}, {"branches": 6, "range_cm-1": [218, 363], "kinetic_energy_percent": {"O": 69, "Ga": 21}}, {"branches": 4, "range_cm-1": [371, 431], "kinetic_energy_percent": {"O": 67, "Ga": 21, "P": 12}}, {"branches": 2, "range_cm-1": [492, 529], "kinetic_energy_percent": {"O": 90}}, {"branches": 4, "range_cm-1": [600, 650], "kinetic_energy_percent": {"O": 63, "P": 28}}, {"branches": 2, "range_cm-1": [666, 694], "kinetic_energy_percent": {"O": 67, "P": 25}}, {"branches": 6, "range_cm-1": [1042, 1080], "kinetic_energy_percent": {"O": 75, "P": 24}}, {"branches": 2, "range_cm-1": [1152, 1209], "kinetic_energy_percent": {"O": 65, "P": 35}}], "zero_point_energy_meV_per_atom": 93.8, "vibrational_free_energy_meV_per_atom": {"50 K": 94, "100 K": 92, "200 K": 83, "298 K": 68, "600 K": -8, "1000 K": -160}, "vibrational_entropy_J_per_K_mol_atoms": {"50 K": 1.8, "100 K": 5.2, "200 K": 11.7, "298 K": 17.4, "600 K": 30.5, "1000 K": 42.0}, "isochoric_heat_capacity_J_per_K_mol_atoms": {"50 K": 3.2, "100 K": 6.9, "200 K": 12.3, "298 K": 15.9, "600 K": 21.3, "1000 K": 23.4}, "isochoric_specific_heat_at_298_K_J_per_g_K": 0.579, "mean_on_site_force_constant_N_per_m": {"Ga": 400, "P": 1044, "O": 386}, "rms_displacement_along_one_axis_at_298_K_Å": {"Ga": 0.096, "P": 0.092, "O": 0.126}, "rms_displacement_along_one_axis_at_0_K_Å": {"Ga": 0.042, "P": 0.043, "O": 0.064}, "rms_displacement_by_axis_at_298_K_Å": {"Ga": {"a": 0.096, "b": 0.098, "c": 0.095}, "P": {"a": 0.093, "b": 0.09, "c": 0.093}, "O": {"a": 0.129, "b": 0.132, "c": 0.115}}}, "measured": ["Measured on GaPO4 (alpha-quartz type, P3121): heat capacity 92.4 J/(mol K) (single crystal, 298 K).", "Measured on GaPO4 (trigonal, P3121): standard entropy 104 J/(mol K).", "Measured on GaPO4 (P3121): standard entropy 105 J/(mol K) (298 K)."], "structure": {"cell": {"a": 6.963, "b": 6.986, "c": 6.887}, "sites": [["Ga", "4a", 0.1842, 0, 0], ["P", "4b", 0, 0.3198, 0.25], ["O", "8c", 0.0272, 0.1984, 0.0664], ["O", "8c", 0.1773, 0.4463, 0.2827]], "relaxed_in": "r²SCAN", "starting_structure": "a measured one from the Crystallography Open Database"}, "ground_state": {"method": "r²SCAN", "program": "dft", "energy_above_hull_meV_per_atom": 8, "magnetic_order": "none"}, "notes_on_the_results": {"notes": ["The zone's boundary is listed only where a wave doubles the cell. The softest mode there has 53% of its kinetic energy on O, 31% on Ga and 16% on P. O moves furthest.", "The remaining notes are on the crystal's structure and ground state.", "The crystal lies 8 meV per atom above another structure of this formula, a measured one (COD 1518035) in space group P3_121."]}, "run_times": {"this_property": ["r²SCAN single point, 85 runs: from 11 s (12 atoms, 64 k-points) to 29 s (24 atoms, 32 k-points) on 4 vCPUs (AMD EPYC), summing to 30 min.", "r²SCAN single point, 38 runs (48 atoms, 16 k-points): 13 to 25 s each on 16 vCPUs (AMD EPYC), summing to 11 min.", "r²SCAN DFPT permittivity and Born charges with their ground state (12 atoms, 72 k-points, further k-points of its own for the field's response): 12 s on 16 vCPUs (AMD EPYC).", "phonopy, phonon spectrum and thermal properties from given force constants (12 atoms): 3 s on 4 vCPUs (AMD EPYC).", "phonopy, phonon density of states from given force constants (12 atoms): 2 s on 4 vCPUs (AMD EPYC).", "phonopy, phonon dispersion from given force constants (12 atoms): 2 s on 4 vCPUs (AMD EPYC).", "Together these used 5.0 vCPU-hours."]}}